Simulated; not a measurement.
{"formula": "TbRu4P12", "space_group": "Im-3", "property": "optical response and colour of a metal", "method": {"name": "r²SCAN", "program": "our DFT code", "known_error": "In our tests on 21 metals, its reflectance near 633 nm missed the measured one by 4 percentage points in the median, but by 19 to 28 in copper, TiN and AuAl₂, and in an earlier test by 38 in VN."}, "notes": ["The spectrum is that of independent particles, without local fields or spin–orbit coupling. The free electrons' damping isn't calculated, but taken as 0.1 eV. The transitions between bands are smeared by 0.1 eV, and their lifetimes, which would smooth peaks and dips, are left out.", "A reflectance is a flat surface's at normal incidence, and the colour is that of its mirror reflection in daylight. They and ε are means over polarisations. The film is free-standing and has that mean ε, and the sunlight is AM1.5G. The sphere is far smaller than the wavelength, and a value for a range is a mean over photon energy.", "The 4f electrons of Tb are held in the core, so every transition from or to them is missing.", "The lowest plasmon is taken as the first energy at which ε₁ rises through zero with an ε₂ under 2, or under 5 if that zero is sharp. The strongest peak of energy loss can lie far higher. Over 8 eV ε₁ often grazes zero, so the plasmon can be many eV wide, and another zero could have counted. Its energy hasn't been tested against measurement.", "The remaining notes are on the crystal's structure and ground state.", "Tb is calculated as trivalent, with its 4f electrons held in the core, so their moment and levels are left out. Its PAW file is pslibrary's, regenerated with an added f projector that was set by agreement with VASP."], "values": {"unscreened_plasma_energy_of_free_electrons_eV": 1.62, "lowest_plasmon_eV": 21.83, "interband_onset_eV": 0.32, "reflectance_percent": {"450 nm": 43, "550 nm": 44, "633 nm": 45, "650 nm": 45}, "permittivity_at_633_nm": {"ε1": 21, "ε2": 12}, "interband_ε2": {"0.5 eV": 9.2, "0.75 eV": 13, "1 eV": 5.3, "1.25 eV": 4.9, "1.5 eV": 4.3, "2 eV": 12, "3 eV": 13, "5 eV": 17}, "colour_CIELAB": {"L*": 72, "a*": 1, "b*": 1, "C*": 1}, "sunlight_absorbed_by_an_opaque_piece_percent": 58, "daylight_through_a_10_nm_film_percent": 27, "absorption_of_a_small_sphere_in_water_um2_per_um3": {"400 to 700 nm": 5.6, "700 to 1350 nm": 1.6}, "mean_interband_ε2_from_800_to_2500_nm": 7.5}, "structure": {"cell": {"a": 8.051}, "sites": [["Tb", "2a", 0, 0, 0], ["Ru", "8c", 0.25, 0.25, 0.25], ["P", "24g", 0, 0.1427, 0.357]], "relaxed_in": "r²SCAN", "starting_structure": "a calculated one from the Materials Project"}, "ground_state": {"method": "r²SCAN", "program": "our DFT code", "energy_above_hull_meV_per_atom": 42, "magnetic_order_without_4f_moments": "none"}, "notes_on_the_results": {"notes": ["The mean ε₁ first rises through zero at 0.29 eV, but with an ε₂ of 9.8 that is too damped to count as a plasmon. The lowest zero that is sharp, or has little loss, is the plasmon at 21.83 eV.", "Up to 8 eV, the mean ε₂ of the transitions between bands has local peaks of 14 at 0.7 eV and 24 at 4.0 eV. It first reaches 1 at 0.32 eV. A clear window, in which it stays under 1 just above the plasmon, is looked for only where the plasmon lies under 5 eV.", "Between 0.5 and 5 eV, a small sphere of it in water absorbs with its most prominent peak at 0.84 eV, where its cross-section for each volume is 2.9 μm² per μm³ and ε is 11 + 9.8i. By 5 eV that cross-section has risen further, to 31. The sphere's plasmon needs ε₁ near −3.5 and a small ε₂."]}, "run_times": {"this_property": ["Our DFT code, r²SCAN single point with independent-particle optics (17 atoms, 256 k-points, 104 empty bands): 17 min on 4 vCPUs (AMD EPYC)."]}}